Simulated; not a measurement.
{"formula": "Sc2CrAl3", "space_group": "P6_3/mmc", "property": "relaxed structure and formation energy", "method": {"name": "r²SCAN", "program": "dft", "known_error": "On magnetic metals in our tests, it missed measured formation enthalpies by 0.08 eV per atom and volumes by 2% on average. Its competing phases and elements may have used any of our builds. Put on one zero, their energies agreed within 0.13 meV per atom in nine of ten, but about one magnetic run in fifty ended in another state."}, "notes": ["A learned potential took the relaxation's first steps, and DFT finished it. No distortion of lower symmetry was looked for, except any that an order of spins or orbitals brings, so the crystal may be unstable against one.", "The hull is built from a list of measured and predicted phases of these elements, in the same method. Most of those were relaxed by a learned potential and then loosely by DFT, which in a few left the potential's cell as it was.", "In our tests the cohesive energies of 22 transition metals missed by 0.4 eV per atom on average, and a compound carries its elements' errors in proportion.", "The states at the Fermi level are averaged over about 0.1 eV.", "Our list of phases has no other structure of this formula, so none was compared.", "r²SCAN puts the magnetic metals Cr, Fe and Co too low in energy beside many of their compounds, so one that has been made can seem unstable, most of all where that element is among its competing phases. In our tests, the formation energies of CoSb, Co₂P, Zr₂Co, HfCo₂, FeGe, FeSi and Cr₃Si lay about 0.1 to 0.2 eV per atom above measured ones, but those of Pt's alloys with Cr or Fe (CrPt₃, FePt, FePt₃ and Fe₃Pt) lay about as far below.", "r²SCAN can give a metal moments that are too large, or that the real one lacks, and can choose the wrong order."], "structure": {"cell": {"a": 5.391, "c": 8.559}, "sites": [["Sc", "4f", "1/3", "2/3", 0.0582], ["Cr", "2a", 0, 0, 0], ["Al", "6h", 0.832, 0.664, 0.25]], "relaxed_in": "r²SCAN", "before_relaxation": {"source": "a calculated one from the Alexandria database", "space_group": "P6_3/mmc", "cell": {"a": 5.386, "c": 8.538}, "sites": [["Sc", "4f", "1/3", "2/3", 0.0564], ["Cr", "2a", 0, 0, 0], ["Al", "6h", 0.8325, 0.665, 0.25]]}}, "values": {"formation_energy_eV_per_atom": -0.456, "energy_above_hull_meV_per_atom": 0, "cohesive_energy_eV_per_atom": 4.18, "band_gap_eV": 0.0, "states_at_fermi_level_per_eV_per_atom": 0.31, "unenhanced_sommerfeld_coefficient_mJ_per_K2_per_mol_of_atoms": 0.73, "density_g_per_cm3": 3.44, "volume_Å3_per_atom": 17.95, "magnetic_order": "ferromagnetic", "kind_of_order_is_decided_in_this_method": true, "net_moment_μB_per_formula_unit": 3.2, "dimensions_of_bonding": 3, "is_polar": false, "nearest_neighbours_Å": {"Cr–Al": 2.65, "Sc–Al": 3.06}, "neighbours": {"Sc": "9 Al (3 at 3.06 and 6 at 3.16 Å), 3 Cr at 3.15 Å and 4 Sc (3 at 3.27 and 1 at 3.28 Å)", "Cr": "6 Al at 2.65 Å and 6 Sc at 3.15 Å [icosahedron]", "Al": "2 Cr at 2.65 Å, 4 Al (2 at 2.67 and 2 at 2.72 Å) and 6 Sc (2 at 3.06 and 4 at 3.16 Å) [icosahedron]"}, "lowest_mixture_of_other_formulas": [{"formula": "ScAl2", "space_group": "Fd-3m", "share_of_atoms": 0.5, "formation_energy_eV_per_atom": -0.53, "structure_is_from": "the Materials Project"}, {"formula": "ScAl", "space_group": "Pbam", "share_of_atoms": 0.333, "formation_energy_eV_per_atom": -0.479, "structure_is_from": "OQMD"}, {"formula": "Cr", "share_of_atoms": 0.167}], "energy_above_that_mixture_meV_per_atom": -31}, "notes_on_the_results": {"notes": ["The formation energy is relative to hcp Sc (ferromagnetic in r²SCAN, unlike the real metal; the moments lower that metal by about 40 meV per Sc atom), antiferromagnetic bcc Cr and fcc Al."]}, "run_times": {"relaxation_and_ground_state": ["The learned potential PET-OMat, first guess at the structure, which DFT may not use (12 atoms): 11 s on 4 vCPUs (AMD EPYC).", "r²SCAN single point, 3 runs (12 atoms, spin-polarised): from 9 s (75 k-points) to 17 s (384 k-points, light settings) on 4 vCPUs (AMD EPYC), summing to 42 s.", "r²SCAN single point, 9 runs (spin-polarised): from 7 s (12 atoms, 320 k-points, light settings) to 69 s (48 atoms, 80 k-points, light settings) on 16 vCPUs, summing to 4.5 min.", "r²SCAN relaxation, 2 runs (spin-polarised): 14 s (12 atoms, 245 k-points, 6 steps) and 29 s (24 atoms, 90 k-points, 4 steps) on 16 vCPUs (AMD EPYC).", "r²SCAN single point with band energies (12 atoms, 486 k-points, bands at 95 k-points, spin-polarised): 14 s on 16 vCPUs (AMD EPYC).", "Together these used 91 vCPU-minutes."]}}